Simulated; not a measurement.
{"formula": "Sc3Ag2Zn", "space_group": "P4/mmm", "property": "Bader charges", "method": {"name": "r²SCAN, with Bader's analysis of the density", "program": "our DFT code", "known_error": "In our tests on over 100 crystals, our DFT code's and VASP's mean charges of an element differed by 0.01 e in the median, and by about 0.3 e at most, in perchlorates, where our DFT code's match a calculation with all the electrons."}, "notes": ["Sites are numbered by element in the order of the structure's list, and are given only where an element's atoms differ by 0.05 e or more.", "A Bader charge is not an oxidation state: in a salt it's usually smaller, and in an alloy it also counts how the atoms share the space.", "Our own script averages the atoms' charges, and gives any maximum of the density on a bond between two like atoms of a non-metal or metalloid to those atoms.", "Electrons between the atoms, as in an electride, count as an atom's unless the density has a maximum there."], "structure": {"cell": {"a": 3.385, "c": 10.175}, "sites": [["Sc", "1a", 0, 0, 0], ["Sc", "2g", 0, 0, 0.3399], ["Ag", "2h", 0.5, 0.5, 0.172], ["Zn", "1d", 0.5, 0.5, 0.5]], "relaxed_in": "r²SCAN", "starting_structure": "a calculated one from the Alexandria database"}, "values": {"mean_charges_e": {"Sc": 1.51, "Ag": -1.54, "Zn": -1.45}, "charges_of_unlike_sites_e": {"Sc1": 1.55, "Sc2": 1.49}, "mean_basin_volumes_Å3": {"Sc": 12.2, "Ag": 27.6, "Zn": 24.9}}, "ground_state": {"method": "r²SCAN", "program": "our DFT code", "energy_above_hull_meV_per_atom": 0, "magnetic_order": "none"}, "run_times": {"this_property": ["Our DFT code, r²SCAN single point with Bader charges (6 atoms, 726 k-points): 16 s on 4 vCPUs (AMD EPYC)."]}}